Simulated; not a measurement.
{"formula": "Ca2Bi2Se5", "space_group": "P-3m1", "property": "Bader charges", "method": {"name": "r²SCAN+rVV10, with Bader's analysis of the density", "program": "our DFT code", "known_error": "In our tests on over 100 crystals, our DFT code's and VASP's mean charges of an element differed by 0.01 e in the median, and by about 0.3 e at most, in perchlorates, where our DFT code's match a calculation with all the electrons."}, "notes": ["Sites are numbered by element in the order of the structure's list, and are given only where an element's atoms differ by 0.05 e or more.", "A Bader charge is not an oxidation state: in a salt it's usually smaller, and in an alloy it also counts how the atoms share the space.", "Our own script averages the atoms' charges, and gives any maximum of the density on a bond between two like atoms of a non-metal or metalloid to those atoms.", "The values leave out spin–orbit coupling.", "The remaining notes are on the crystal's structure and ground state.", "The ground state's two gaps alone don't show whether spin–orbit coupling has inverted the bands.", "Without spin–orbit coupling, the gap in r²SCAN+rVV10 of a compound of Pb, Bi or Po can be far wider than the real one, as it is in PbTe and Bi₂Te₃.", "With spin–orbit coupling a gap in r²SCAN+rVV10 is usually too narrow, unless the bands are inverted, so it needn't be nearer the real one than the gap without."], "structure": {"cell": {"a": 4.163, "c": 16.638}, "sites": [["Ca", "2d", "1/3", "2/3", 0.1027], ["Bi", "2c", 0, 0, 0.3227], ["Se", "1a", 0, 0, 0], ["Se", "2d", "1/3", "2/3", 0.4147], ["Se", "2d", "1/3", "2/3", 0.7955]], "relaxed_in": "r²SCAN+rVV10", "starting_structure": "a calculated one, made by putting other elements into a structure from the Materials Project or the Crystallography Open Database and relaxing it with the learned potential PET-OMat"}, "values": {"mean_charges_e": {"Ca": 1.49, "Bi": 1.14, "Se": -1.05}, "charges_of_unlike_sites_e": {"Se1": -1.5, "Se2": -0.67, "Se3": -1.21}, "mean_basin_volumes_Å3": {"Ca": 13.8, "Bi": 24.2, "Se": 34.8}}, "ground_state": {"method": "r²SCAN+rVV10", "program": "our DFT code", "energy_above_hull_meV_per_atom": 15, "magnetic_order": "none"}, "run_times": {"this_property": ["Our DFT code, r²SCAN+rVV10 single point with Bader charges (9 atoms, 225 k-points): 21 s on 4 vCPUs (AMD EPYC)."]}}